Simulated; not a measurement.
{"formula": "Ba3PtS2", "space_group": "Immm", "property": "infrared spectrum", "method": {"name": "r²SCAN+rVV10, from the harmonic vibrations at Γ and the Born charges, with the response to a field in r²SCAN", "program": "dft", "known_error": "In our tests of r²SCAN on 200 measured infrared and Raman lines of 41 crystals, half of the frequencies were within 1.6% and nine in ten within 7%, soft ones worst, but no intensity was compared with a measurement."}, "notes": ["By symmetry, the optical modes are 2Ag + 2B2g + 2B3g, seen in Raman spectra alone; and 3B1u + 3B2u + 3B3u, seen in infrared spectra alone.", "Only a few kinds of bond are examined in naming a mode's motion, so it may also stretch others.", "The lines are at their harmonic, transverse frequencies. Stability away from Γ wasn't calculated. Intensities are areas, averaged over directions and for a mole of the formula as it's written. A relative one has the largest as 100, and is null where symmetry forbids the line. Brackets give the direction of the field that is absorbed. Only the main shares of the kinetic energy are given.", "The values leave out spin–orbit coupling.", "The remaining notes are on the crystal's structure and ground state.", "The gap in r²SCAN+rVV10 is typically 20 to 30% too narrow, by our tests.", "With spin–orbit coupling a gap in r²SCAN+rVV10 is usually too narrow, so it needn't be nearer the real one than the gap without."], "caution": "Some of these results are doubtful; see the notes after them.", "structure": {"cell": {"a": 4.498, "b": 6.372, "c": 13.556}, "sites": [["Ba", "2a", 0, 0, 0], ["Ba", "4i", 0, 0, 0.3329], ["Pt", "2d", 0.5, 0, 0.5], ["S", "4j", 0.5, 0, 0.1674]], "relaxed_in": "r²SCAN+rVV10", "starting_structure": "a calculated one from the Alexandria database"}, "values": {"infrared_active_lines": 9, "strongest_line_cm-1": 169, "its_intensity_km_per_mol": 612, "total_intensity_km_per_mol": 1876, "highest_polar_longitudinal_frequency_cm-1": 242, "lines": [{"frequency_cm-1": 62, "symmetry": "B3u (∥ a)", "relative_intensity": 3, "raman_active": false, "kinetic_energy": "Pt 58%, Ba 38%"}, {"frequency_cm-1": 63, "symmetry": "B2u (∥ b)", "relative_intensity": 2, "raman_active": false, "kinetic_energy": "Pt 52%, Ba 43%"}, {"frequency_cm-1": 74, "symmetry": "B1u (∥ c)", "relative_intensity": 9, "raman_active": false, "kinetic_energy": "Pt 70%, Ba 29%"}, {"frequency_cm-1": 76, "symmetry": "B2g", "relative_intensity": null, "raman_active": true, "kinetic_energy": "Ba 97%"}, {"frequency_cm-1": 76, "symmetry": "B3u (∥ a)", "relative_intensity": 5, "raman_active": false, "kinetic_energy": "Ba 87%"}, {"frequency_cm-1": 79, "symmetry": "B2u (∥ b)", "relative_intensity": 14, "raman_active": false, "kinetic_energy": "Ba 81%, Pt 18%"}, {"frequency_cm-1": 89, "symmetry": "B3g", "relative_intensity": null, "raman_active": true, "kinetic_energy": "Ba 93%"}, {"frequency_cm-1": 105, "symmetry": "B1u (∥ c)", "relative_intensity": 2, "raman_active": false, "kinetic_energy": "Ba 99%"}, {"frequency_cm-1": 107, "symmetry": "Ag", "relative_intensity": null, "raman_active": true, "kinetic_energy": "Ba 99%"}, {"frequency_cm-1": 161, "symmetry": "B3u (∥ a)", "relative_intensity": 91, "raman_active": false, "kinetic_energy": "S 86%", "motion": "stretches Ba–S"}, {"frequency_cm-1": 168, "symmetry": "B2u (∥ b)", "relative_intensity": 82, "raman_active": false, "kinetic_energy": "S 85%", "motion": "stretches Ba–S"}, {"frequency_cm-1": 169, "symmetry": "B1u (∥ c)", "relative_intensity": 100, "raman_active": false, "kinetic_energy": "S 89%", "motion": "stretches Ba–S"}, {"frequency_cm-1": 170, "symmetry": "B2g", "relative_intensity": null, "raman_active": true, "kinetic_energy": "S 97%", "motion": "stretches Ba–S"}, {"frequency_cm-1": 180, "symmetry": "B3g", "relative_intensity": null, "raman_active": true, "kinetic_energy": "S 93%", "motion": "stretches Ba–S"}, {"frequency_cm-1": 202, "symmetry": "Ag", "relative_intensity": null, "raman_active": true, "kinetic_energy": "S 99%", "motion": "stretches Ba–S"}]}, "ground_state": {"method": "r²SCAN+rVV10", "program": "dft", "energy_above_hull_meV_per_atom": 61, "magnetic_order": "none"}, "notes_on_the_results": {"notes": ["The second strongest line, at 161 cm⁻¹, is 91% as strong as the strongest, so a small error could make them change places.", "The Born charges, as means over directions and each element's atoms, are 2.54 for Ba, −2.09 for Pt and −2.76 for S."]}, "run_times": {"this_property": ["r²SCAN+rVV10 finite-difference Γ-point phonons with their ground state (6 atoms, 72 k-points): 35 s on 16 vCPUs (Intel Xeon).", "r²SCAN DFPT permittivity and Born charges with their ground state (6 atoms, 72 k-points, 243-point k-mesh for the density and further k-points of its own for the field's response): 66 s on 4 vCPUs (AMD EPYC).", "Together these used 14 vCPU-minutes."]}}